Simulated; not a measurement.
{"formula": "Ta6VOs", "space_group": "I4/mmm", "property": "orbital make-up of the electronic states", "method": {"name": "r²SCAN, with Löwdin's projections of the states", "program": "our DFT code", "known_error": "In our tests on 61 crystals, our DFT code and VASP agreed within 0.05 eV on a centre and 1 point on a share nine times in ten, but another choice of orbitals often changes a share by 10 to 60% of itself, and typically moves a centre by 0.1 eV, or by 0.3 for an early metal's d and 0.7 for a metal's p."}, "notes": ["Our DFT code projects the states on free atoms' orbitals, made orthogonal by Löwdin's method, and our own script averages over energy, so counts and shares are approximate.", "A shell's centre is the mean energy of the middle 80% of its filled states, over all its element's atoms, and its marks are the means around their 10% and 90% points. Its count includes its share of the bonds, so a formally empty shell has one too.", "Energies are from the Fermi level, and states are counted down to −12 eV, or −17 for Ta 5d and V 3d. A shell may have gaps between its marks, so its centre is a mean and needn't be a level. Weight in a distant band can pull a mark far out, and the centre too.", "Densities of states are of both spins, and are converged to about 5%, except beside narrow peaks and in dips. Those at the Fermi level are averaged over about 0.1 eV, so beside a steep edge they take in its tail.", "The rest of the states lies in shells that aren't named, such as most elements' outer s, or in no orbital, as between the atoms. Most metals' empty p shells aren't projected on, so their neighbours' counts and shares take in part of that weight.", "These states are calculated without spin–orbit coupling, which would split Os 5d and Ta 5d.", "The remaining notes are on the crystal's structure and ground state.", "r²SCAN can give a metal moments that are too large, or that the real one lacks, and can choose the wrong order."], "caution": "The crystal's structure or ground state is in some doubt; see the notes after the results.", "values": {"filled_shells": {"Ta 5d": {"electrons_per_atom": 4.0, "centre_eV": -2.06, "lower_mark_eV": -4.3, "upper_mark_eV": -0.4}, "V 3d": {"electrons_per_atom": 3.9, "centre_eV": -1.4, "lower_mark_eV": -3.7, "upper_mark_eV": -0.3}, "Os 5d": {"electrons_per_atom": 6.9, "centre_eV": -3.19, "lower_mark_eV": -4.5, "upper_mark_eV": -1.4}}, "states_at_the_fermi_level_per_eV_per_atom": 0.76, "mean_states_per_eV_per_atom_in_ranges_from_the_fermi_level": {"−1.5 to 0 eV": 1.21, "−0.3 to 0 eV": 0.99, "0 to 0.3 eV": 0.69, "0 to 1.5 eV": 0.55}, "shares_at_the_fermi_level_percent": {"Ta 5d": 62, "V 3d": 18, "Os 5d": 4, "the rest": 16}, "states_at_the_fermi_level_per_eV_per_atom_of_its_element": {"Ta 5d": 0.62, "V 3d": 1.11, "Os 5d": 0.22}}, "structure": {"cell": {"a": 4.552, "c": 13.05}, "sites": [["Ta", "4e", 0, 0, 0.2469], ["Ta", "8g", 0, 0.5, 0.1192], ["V", "2a", 0, 0, 0], ["Os", "2b", 0, 0, 0.5]], "relaxed_in": "r²SCAN", "starting_structure": "a calculated one from the Alexandria database"}, "ground_state": {"method": "r²SCAN", "program": "our DFT code", "energy_above_hull_meV_per_atom": 19, "magnetic_order": "ferromagnetic", "kind_of_order_is_decided_in_this_method": false}, "notes_on_the_results": {"notes": ["Within 1.5 eV of the Fermi level the density of states, per eV and atom and averaged over about 0.1 eV, is highest (1.35) at −0.80 eV. Within 1.5 eV of the Fermi level it is lowest (0.42) at +0.70 eV.", "The remaining notes are on the crystal's structure and ground state.", "The magnetic order is undecided, since the lowest states are too close to rank with confidence."]}, "run_times": {"this_property": ["Our DFT code, r²SCAN single point with density of states (8 atoms, 8×8×8 k-mesh, 15×15×15 k-mesh for the density of states, spin-polarised): 73 s on 16 vCPUs (Intel Xeon)."]}}